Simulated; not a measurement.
{"formula": "TiVFe4", "space_group": "F-43m", "property": "magnetic moments under pressure", "method": {"name": "r²SCAN, from cells of slightly less and more volume with the shape and atoms relaxed, at 0 K", "program": "dft", "known_error": "In our tests of r²SCAN on three strongly magnetic metals, the net moment's fall with pressure was within 12% of the measured one in two of them, but three times too small in YFe₂, and in 29 crystals whose d ln m/d ln V was 1 or more, another meta-GGA found no magnetic order in half, and typically differed by a factor of two in the rest."}, "notes": ["The remaining notes are on the crystal's structure and ground state.", "r²SCAN puts the magnetic metals Cr, Fe and Co too low in energy beside many of their compounds, so one that has been made can seem unstable, most of all where that element is among its competing phases.", "r²SCAN can give a metal moments that are too large, or that the real one lacks, and can choose the wrong order."], "structure": {"cell": {"a": 6.774}, "sites": [["Ti", "4a", 0, 0, 0], ["V", "4c", 0.25, 0.25, 0.25], ["Fe", "16e", 0.6248, 0.6248, 0.6248]], "relaxed_in": "r²SCAN", "starting_structure": "a calculated one from the Alexandria database"}, "values": {"log_moment_slope_with_log_volume": 1.3, "hydrostatic_bulk_modulus_GPa": 140}, "ground_state": {"method": "r²SCAN", "program": "dft", "energy_above_hull_meV_per_atom": 91, "magnetic_order": "ferrimagnetic"}, "notes_on_the_results": {"notes": ["With 2% less and more volume (steps of 0.02 in ln V), and the shape and atoms relaxed, in the same magnetic order, the pressure changes by +2.92 and −2.70 GPa, which is a bulk modulus of 140 GPa.", "The integral of the spin density's size, which is 2.33 μB per atom, changes by −2.66% when squeezed and by +2.53% when stretched, so d ln m/d ln V is 1.30. The net moment changes by −0.087 and +0.080 μB per formula unit."]}, "run_times": {"this_property": ["r²SCAN relaxation in a fixed cell, 3 runs (6 atoms, 11×11×11 k-mesh, spin-polarised, 1 step): 4 to 15 s each on 16 vCPUs, summing to 32 s."]}}